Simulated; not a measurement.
{"formula": "La3Y", "space_group": "Cmmm", "property": "electric field gradients and quadrupole couplings", "method": {"name": "r²SCAN", "program": "dft", "known_error": "In our tests on 74 crystals, 83 quadrupole couplings of various elements lay typically 10% from the measured ones, and within 25% four times in five, though small ones can be far off."}, "notes": ["The gradients are for atoms at rest. Vzz is the tensor's principal value of largest size. A coupling is the size of eQVzz/h, for the isotope's tabulated quadrupole moment Q (Stone, IAEA, INDC(NDS)-0833, 2021). A site's number counts its element's sites in the structure's order."], "caution": "Some of these results are doubtful; see the notes after them.", "structure": {"cell": {"a": 7.382, "b": 10.461, "c": 3.737}, "sites": [["La", "2a", 0, 0, 0], ["La", "4f", 0.25, 0.25, 0.5], ["Y", "2b", 0.5, 0, 0]], "relaxed_in": "r²SCAN", "starting_structure": "a calculated one from the Alexandria database"}, "values": {"sites": {"La1": {"Vzz_1e21_V_per_m2": 2.25, "asymmetry": 0.94, "Vzz_axis": "along b", "isotope": "139La", "quadrupole_coupling_size_MHz": 11.2, "highest_NQR_line_MHz": 2.17}, "La2": {"Vzz_1e21_V_per_m2": 4.38, "asymmetry": 0.45, "Vzz_axis": "at 27° to its shortest bond (to La)", "isotope": "139La", "quadrupole_coupling_size_MHz": 21.8, "highest_NQR_line_MHz": 4.58}, "Y": {"Vzz_1e21_V_per_m2": -1.76, "asymmetry": 0.02}}}, "ground_state": {"method": "r²SCAN", "program": "dft", "energy_above_hull_meV_per_atom": 23, "magnetic_order": "none"}, "notes_on_the_results": {"notes": ["At Y, a coarser mesh of k-points may change the gradient by up to a quarter, or by 0.04 × 10²¹ V/m² where it is small.", "Where the asymmetry is near 1, Vzz's sign and axis say little.", "The remaining notes are on the crystal's structure and ground state.", "Another structure of this formula, one built by analogy with a form of Nd₃Y, in space group P-6m2, lies 17 meV per atom below the crystal."]}, "run_times": {"this_property": ["r²SCAN single point with electric field gradients, 2 runs (4 atoms): 10 s (2,662 k-points) and 24 s (6,750 k-points) on 16 vCPUs (AMD EPYC)."]}}